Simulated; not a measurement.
{"formula": "Ba3Zn2Sb2As2", "space_group": "C2/m", "property": "orbital make-up of the electronic states", "method": {"name": "r²SCAN+rVV10, with Löwdin's projections of the states", "program": "our DFT code", "known_error": "In our tests on 61 crystals, our DFT code and VASP agreed within 0.05 eV on a centre and 1 point on a share nine times in ten, but another choice of orbitals often changes a share by 10 to 60% of itself, and typically moves a centre by 0.1 eV, or by 0.3 for an early metal's d and 0.7 for a metal's p."}, "notes": ["Our DFT code projects the states on free atoms' orbitals, made orthogonal by Löwdin's method, and our own script averages over energy, so counts and shares are approximate.", "A shell's centre is the mean energy of the middle 80% of its filled states, over all its element's atoms, and its marks are the means around their 10% and 90% points. Its count includes its share of the bonds, so a formally empty shell has one too.", "In our tests against measurement (in arXiv:1505.05245 and arXiv:2007.11150), r²SCAN put the d states of Zn and Cd 1.6 to 3.2 eV too high.", "Energies are from the Fermi level, and states are counted down to −17 eV. A shell may have gaps between its marks, so its centre is a mean and needn't be a level. Weight in a distant band can pull a mark far out, and the centre too.", "Densities of states are of both spins, and are converged to about 5%, except beside narrow peaks and in dips. Those at the Fermi level are averaged over about 0.1 eV, so beside a steep edge they take in its tail.", "The rest of the states lies in shells that aren't named, such as most elements' outer s, or in no orbital, as between the atoms. Most metals' empty p shells aren't projected on, so their neighbours' counts and shares take in part of that weight.", "The empty d shell of Ba is projected on for the shares, and not for the counts.", "The d shell of Ba is wide enough to take in part of the neighbours' states, so its weight at the Fermi level can be too high.", "These states are calculated without spin–orbit coupling, which would split Ba 5p and Sb 5p."], "caution": "The crystal's structure or ground state is in some doubt; see the notes after the results.", "values": {"filled_shells": {"Ba 5p": {"electrons_per_atom": 6.0, "centre_eV": -13.77, "lower_mark_eV": -14.0, "upper_mark_eV": -13.0}, "Zn 3d": {"electrons_per_atom": 10.0, "centre_eV": -7.36, "lower_mark_eV": -7.5, "upper_mark_eV": -7.2}, "Sb 5s": {"electrons_per_atom": 1.7, "centre_eV": -9.19, "lower_mark_eV": -10.9, "upper_mark_eV": -6.2}, "Sb 5p": {"electrons_per_atom": 4.4, "centre_eV": -2.3, "lower_mark_eV": -5.6, "upper_mark_eV": -0.8}, "As 4s": {"electrons_per_atom": 1.8, "centre_eV": -10.45, "lower_mark_eV": -11.6, "upper_mark_eV": -7.2}, "As 4p": {"electrons_per_atom": 4.8, "centre_eV": -2.24, "lower_mark_eV": -4.9, "upper_mark_eV": -1.0}}, "states_at_the_fermi_level_per_eV_per_atom": 0.085, "mean_states_per_eV_per_atom_in_ranges_from_the_fermi_level": {"−1.5 to 0 eV": 0.45, "−0.3 to 0 eV": 0.1, "0 to 0.3 eV": 0.1, "0 to 1.5 eV": 0.22}, "shares_at_the_fermi_level_percent": {"Sb 5p": 49, "Ba 5d": 31, "As 4p": 6, "Sb 5s": 4, "As 4s": 1, "the rest": 8}, "states_at_the_fermi_level_per_eV_per_atom_of_its_element": {"Ba 5d": 0.079, "Zn 3d": 0.002, "Sb 5s": 0.016, "Sb 5p": 0.19, "As 4s": 0.002, "As 4p": 0.024}}, "structure": {"cell": {"a": 17.066, "b": 4.557, "c": 7.674, "beta": 113.27}, "sites": [["Ba", "2a", 0, 0, 0], ["Ba", "4i", 0.1534, 0, 0.5946], ["Zn", "4i", 0.326, 0, 0.0356], ["Sb", "4i", 0.4917, 0, 0.3117], ["As", "4i", 0.2065, 0, 0.157]], "relaxed_in": "r²SCAN+rVV10", "starting_structure": "a calculated one, made by putting other elements into a structure from the Materials Project or the Crystallography Open Database and relaxing it with the learned potential PET-OMat"}, "ground_state": {"method": "r²SCAN+rVV10", "program": "our DFT code", "energy_above_hull_meV_per_atom": 44, "magnetic_order": "none"}, "notes_on_the_results": {"notes": ["Within 1.5 eV of the Fermi level the density of states, per eV and atom and averaged over about 0.1 eV, is highest (0.92) at −1.00 eV. It stays above half of that from −2.58 to −0.73 eV, which reaches beyond those 1.5 eV. Within 1.5 eV of the Fermi level it is lowest (0.055) at −0.05 eV.", "The remaining notes are on the crystal's structure and ground state.", "The ground state's bands, in r²SCAN+rVV10, touch or overlap only slightly, and that functional can close a real gap."]}, "run_times": {"this_property": ["Our DFT code, r²SCAN+rVV10 single point with density of states, 2 runs (9 atoms, 320 k-points, 2,250-point k-mesh for the density of states): 75 to 76 s each on 16 vCPUs (AMD EPYC).", "Of these, the runs added for the analysis of the shells (methods run: r²SCAN+rVV10) used 20 vCPU-minutes.", "Of these, the runs added for the analysis of the Fermi level (methods run: r²SCAN+rVV10) used 20 vCPU-minutes.", "A calculation may also rest on runs that weren't added for it."]}}